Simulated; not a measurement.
{"molecule": "Ta(OMe)3", "what": "How trimethoxotantalum ionises, takes up an electron and breaks into ions, in the gas", "formula": "C3H9O3Ta", "ligands": {"OMe": "methoxo"}, "about": "Each species is calculated as one molecule in vacuum, in its lowest form found. Molecules are chosen to fill series, and some have never been made.", "series": ["The ions of M(OMe)3, in the gas", "The ions of TaX3, in the gas", "The ions of TaCl₃₋ₙ(OMe)ₙ, in the gas", "The ions of Ta(OMe)ₙ, in the gas", "Ions by the loss of OMe from M(OMe)3, in the gas", "Ions by the loss of X from TaX3, in the gas", "Ions by the loss of OMe from Ta(OMe)ₙ, in the gas"], "method": {"program": "PySCF 2.15.1, with density fitting. Our own code converges most of its orbitals, by direct minimisation, moves the atoms, and does some of its sums in a faster order.", "structures": "Relaxed in ωB97X-D3(BJ) and def2-TZVP (def2-SVP on C and H past 12 atoms), with core potentials beyond Kr, and with diffuse s and p functions for an anion. Differences of its forces gave the harmonic vibrations. Hirshfeld's charges and spins rest on spherical, spin-restricted Hartree–Fock atoms in their ground configurations, with fractional fillings.", "search": "A neutral's shapes, conformers and spins were searched with the learned potential OrbMol-v2, and then with DFT. Each ion was relaxed in its likely spins, first in def2-SVP, from the neutral's structure, from forms that the potential proposed and, with up to 8 atoms, from stretched and bent ones. It's the lowest form that any start reached, even if its bonds changed. Other isomers weren't searched for, and may lie lower.", "energies": "Differences of single points on those structures, with all electrons and scalar relativity (X2C), in x2c-TZVPPall with diffuse s, p and d functions (on H, x2c-TZVPall with a diffuse s). Each electronic state is the lowest found in ωB97X-D3(BJ), and the other methods start from it. Open shells are unrestricted, and so is a singlet where that was found to lower it. The main method is ωB97M-V, whose VV10 term is added after convergence, and B2GP-PLYP is a double hybrid. Each species has the spin that is lowest in ωB97M-V, unless all three other functionals put another lower. PBE0, and r²SCAN more so, tend to spread a hole or an extra electron too widely, which makes such ions too stable. An anion counts only if it holds its electron, in ωB97M-V and at its own structure, since the energy of one that doesn't depends on the basis.", "CCSD(T)": "On BHandHLYP's determinant of the same state, in x2c-QZVPPall with diffuse s to f functions (on H, x2c-TZVPPall with diffuse s and p). The empty orbitals are cut to the natural ones with fillings over about 10⁻⁴, and MP2 adds the rest. The valence is correlated, with the outer core of groups 1 to 12 and the filled d shell of groups 13 and 14. It isn't extrapolated to a complete basis.", "shared_terms": "Every method's value includes the same spin–orbit shift, from two-component X2C with Boettger's screening, in a split-valence basis, with 30% exact and 70% non-collinear Slater exchange, whose spin part is scaled where a transition metal's spin would otherwise change. In tests that scaling itself lowered a state by up to 0.14 eV (2% of an ionisation energy), and which states had it isn't recorded. The shift can also miss much of a degenerate level's lowering, which matters most in small radicals of heavy metals. Adiabatic values and thresholds are for 0 K, with the same unscaled zero-point energies. Vertical ones have none. An affinity is positive where the anion lies below the neutral.", "neutrals_whose_search_was_refined_in_PBE0-D3(BJ)_in_dft": ["Ta(OMe)3", "OCH3"]}, "checks_against_measurements": ["On 24 measured vertical ionisation energies of transition metals' compounds (d⁰ and d¹⁰ halides and oxides, metallocenes and two carbonyls), ωB97M-V is off by a mean of 0.22 eV (2.3%), which passes the limit of 5% that was set beforehand, as do its trends. It had no case like this one, so this counts as unchecked.", "On 23 measured adiabatic ionisation energies of transition metals' compounds (small oxides, carbonyls, Cp compounds and three monofluorides), ωB97M-V is off by a mean of 0.22 eV (2.9%), which passes the limit of 5% that was set beforehand, as do its trends. It had no case like this one, so this counts as unchecked.", "On 36 measured adiabatic electron affinities of transition metals' compounds (mostly oxides and carbonyls, with only two halides), ωB97M-V is off by a mean of 0.20 eV (9.8%), which passes the limit of 12% that was set beforehand, as do its trends. It had no case like this one, so this counts as unchecked.", "On 14 measured vertical detachment energies (two thirds of them of metal halides' closed-shell anions), ωB97M-V is off by a mean of 0.13 eV (2.7%), but that is too few to judge. It gave no value for 1 more. Its mean signed error is -2.0%, and its largest is 0.22 eV. Its differences between related molecules are 17% off, and 5 of the 5 that are clearly not zero have the right sign. The other methods' mean errors are PBE0-D3(BJ) 11.1% on 14, r²SCAN-D4 15.0% on 14, B2GP-PLYP-D3(BJ) 5.4% on 14, CCSD(T) 1.2% on 14.", "On 16 measured thresholds of dissociative ionisation (of halomethanes, three hydrides and three carbonyls), ωB97M-V is off by a mean of 0.25 eV (2.1%), which passes the limit of 3% that was set beforehand, as do its trends. It had no case like this one, so this counts as unchecked.", "Vertical affinities and the other thresholds have no check of their own."], "check_of_the_search": "120 of these molecules, of up to 25 atoms, were drawn at random and calculated again from other starts, with twice the search. Of 63 main-group ones, 59 kept their ionisation energies and adiabatic affinity within 0.05 eV (about 0.5% of an ionisation energy), and in 1 a value changed by over 0.2 eV or only one search found the ion. Of 57 with a transition metal, 54 kept their ionisation energies and adiabatic affinity within 0.05 eV (about 0.5% of an ionisation energy), and in none a value changed by over 0.2 eV or only one search found the ion.", "check_in_a_second_code": "Psi4 1.11 repeated ωB97M-V's single points for 56 small molecules drawn at random, from its own first guess and with no search for the electronic state. Of 99 adiabatic ionisation energies and affinities, 88 agree within 0.02 eV (about 0.2% of an ionisation energy, or 1% of an affinity), and 9 differ by over 0.1 eV. In 8 of those Psi4's total energies are the higher, as they would be if it stopped in a higher state. The median difference is 0.3 meV. ", "doubts": ["Some of these results are doubtful; see the notes after them."], "ionisation": {"vertical_ionisation_energy": {"eV": {"ωB97M-V": 5.9, "PBE0-D3(BJ)": 5.7, "r²SCAN-D4": 5.58, "B2GP-PLYP-D3(BJ)": 5.75, "CCSD(T)": 5.87}, "agreement": "They agree on its sign, and span 0.32 eV (5% of ωB97M-V's).", "of_which_eV": {"spin–orbit": 0.03}}, "adiabatic_ionisation_energy": {"eV": {"ωB97M-V": 5.8, "PBE0-D3(BJ)": 5.62, "r²SCAN-D4": 5.5, "B2GP-PLYP-D3(BJ)": 5.66, "CCSD(T)": 5.78}, "agreement": "They agree on its sign, and span 0.30 eV (5% of ωB97M-V's).", "of_which_eV": {"zero-point": 0.04, "spin–orbit": 0.02}}, "the_ion's_relaxation_from_the_neutral's_structure_in_ωB97M-V_eV": -0.14, "the_orbital_that_is_emptied_in_ωB97M-V": {"percent_on": {"Ta 5d": 58, "Ta 6s": 40}, "rms_radius_Å": 1.7, "without_that_electron_it_is_a": "doublet"}}, "attachment": {"adiabatic_electron_affinity": {"of_which_eV": {"zero-point": 0.06, "spin–orbit": -0.02}}, "anion's_vertical_detachment_energy": {"eV": {"ωB97M-V": 0.41, "PBE0-D3(BJ)": 0.42, "B2GP-PLYP-D3(BJ)": 0.37}, "of_which_eV": {"spin–orbit": -0.01}}, "the_extra_electron's_orbital_in_the_relaxed_anion_in_ωB97M-V": {"percent_on": {"Ta 5d": 87, "Ta 6s": 5, "O 2p": 4}, "rms_radius_Å": 1.5, "note": "One of the two states is a broken-symmetry singlet, which can make this orbital too local.", "without_that_electron_it_is_a": "singlet"}, "notes": ["At the neutral's structure, Ta(OMe)3⁻ isn't bound in these calculations, so no vertical affinity is given.", "In ωB97M-V the anion lies above the neutral and a free electron, so it's at best metastable."]}, "breaking": {"a_threshold_is": "The least energy that an electron has to bring, for two parts at rest in their lowest forms. An ion can appear later than that, since no barrier or rate of breaking is calculated, and attachment happens only at the molecule's resonances, which aren't calculated either. A negative threshold means that the step gives out energy. To break a bond into neutrals or an ion pair, an electron usually has to excite the molecule first, which can take several eV more than the energy given. Only the breaks that are listed were calculated, and another, such as one within a ligand or the loss of H2 or HX, may need less.", "breaks": [{"parts": [{"species": "Ta(OMe)2", "name": "dimethoxotantalum", "spins": {"Ta(OMe)2": "doublet", "Ta(OMe)2⁺": "triplet", "Ta(OMe)2⁻": "triplet"}, "in_ωB97M-V_eV": {"adiabatic ionisation energy": 6.71, "adiabatic electron affinity": 0.29}}, {"species": "OCH3", "name": "methoxy radical", "spins": {"OCH3": "doublet", "OCH3⁺": "singlet", "OCH3⁻": "singlet"}, "in_ωB97M-V_eV": {"adiabatic ionisation energy, to OCH3⁺ (rearranged)": 7.17, "adiabatic electron affinity": 1.46}, "notes": ["OCH3⁺ has 1 stretched or broken C–H bond (1.89 Å) and 1 new O–H contact at a bonding distance (0.98 Å).", "In the search's def2-SVP, the lowest form with the neutral's bonds is a triplet 3.5 eV higher, which may not be a minimum."]}], "thresholds": [{"bond dissociation energy at 0 K": "Ta(OMe)3 → Ta(OMe)2 + OCH3", "eV": {"ωB97M-V": 4.69, "PBE0-D3(BJ)": 4.7, "r²SCAN-D4": 4.59, "B2GP-PLYP-D3(BJ)": 4.87, "CCSD(T)": 4.86}, "agreement": "They agree on its sign, and span 0.28 eV (6% of ωB97M-V's).", "of_which_eV": {"zero-point": -0.12, "spin–orbit": -0.15}}, {"dissociative ionisation": "e⁻ + Ta(OMe)3 → Ta(OMe)2⁺ + OCH3 + 2 e⁻", "eV": {"ωB97M-V": 11.4, "PBE0-D3(BJ)": 11.09, "r²SCAN-D4": 11.02, "B2GP-PLYP-D3(BJ)": 11.42, "CCSD(T)": 11.53}, "agreement": "They agree on its sign, and span 0.51 eV (4% of ωB97M-V's).", "of_which_eV": {"zero-point": -0.11, "spin–orbit": -0.09}, "dissociation_energy_of_Ta(OMe)3⁺_into_these_in_ωB97M-V_eV": 5.61}, {"dissociative ionisation": "e⁻ + Ta(OMe)3 → Ta(OMe)2 + OCH3⁺ (rearranged) + 2 e⁻", "eV": {"ωB97M-V": 11.87, "PBE0-D3(BJ)": 12.07, "r²SCAN-D4": 12.03, "B2GP-PLYP-D3(BJ)": 12.04, "CCSD(T)": 12.0}, "agreement": "They agree on its sign, and span 0.20 eV (2% of ωB97M-V's).", "of_which_eV": {"zero-point": -0.01, "spin–orbit": -0.15}, "dissociation_energy_of_Ta(OMe)3⁺_into_these_in_ωB97M-V_eV": 6.07}, {"dissociative attachment": "e⁻ + Ta(OMe)3 → Ta(OMe)2⁻ + OCH3", "eV": {"ωB97M-V": 4.4, "PBE0-D3(BJ)": 4.28, "r²SCAN-D4": 4.38, "B2GP-PLYP-D3(BJ)": 4.65, "CCSD(T)": 4.5}, "agreement": "They agree on its sign, and span 0.37 eV (8% of ωB97M-V's).", "of_which_eV": {"zero-point": -0.18, "spin–orbit": 0.05}, "dissociation_energy_of_Ta(OMe)3⁻_into_these_in_ωB97M-V_eV": 3.97}, {"dissociative attachment": "e⁻ + Ta(OMe)3 → Ta(OMe)2 + OCH3⁻", "eV": {"ωB97M-V": 3.23, "PBE0-D3(BJ)": 3.33, "r²SCAN-D4": 3.2, "B2GP-PLYP-D3(BJ)": 3.37, "CCSD(T)": 3.32}, "of_which_eV": {"zero-point": -0.15, "spin–orbit": -0.15}}, {"ion pair": "e⁻ + Ta(OMe)3 → Ta(OMe)2⁺ + OCH3⁻ + e⁻", "eV": {"ωB97M-V": 9.94, "PBE0-D3(BJ)": 9.72, "r²SCAN-D4": 9.64, "B2GP-PLYP-D3(BJ)": 9.92, "CCSD(T)": 9.99}, "agreement": "They agree on its sign, and span 0.35 eV (4% of ωB97M-V's).", "of_which_eV": {"zero-point": -0.13, "spin–orbit": -0.09}}]}], "notes": ["In ωB97M-V the lowest dissociative ionisation here is e⁻ + Ta(OMe)3 → Ta(OMe)2⁺ + OCH3 + 2 e⁻, at 11.40 eV. It's the lowest in the other methods too.", "In ωB97M-V the lowest dissociative attachment here is e⁻ + Ta(OMe)3 → Ta(OMe)2 + OCH3⁻, at 3.23 eV. It's the lowest in the other methods too."]}, "structures": [{"species": "Ta(OMe)3", "spin": "singlet", "in_ωB97X-D3(BJ)": {"parts": [{"part": "Ta", "count": 1, "Hirshfeld_charge_e": 0.39}, {"part": "OMe", "count": 3, "distances_Å": {"Ta–O": 1.855}, "Hirshfeld_charge_e": -0.13}], "angles_degrees": {"O–Ta–O": [120]}, "zero_point_energy_eV": 3.402, "atoms_Å": "Ta 0.000 0.000 0.000; C -2.931 -1.176 0.781; O -1.672 -0.674 0.438; H -3.719 -0.576 0.298; H -3.073 -1.136 1.874; H -3.025 -2.223 0.450; C 1.249 -0.573 -2.949; O 0.723 -0.330 -1.677; H 0.477 -1.009 -3.604; H 2.095 -1.277 -2.878; H 1.605 0.369 -3.398; C 1.655 1.789 2.156; O 0.943 1.011 1.237; H 2.102 2.659 1.650; H 2.458 1.189 2.613; H 0.982 2.148 2.952"}}, {"species": "Ta(OMe)3⁺", "spin": "doublet", "⟨S²⟩_in_ωB97M-V": 0.75, "starts_relaxed": {"by the learned potential": 28, "by DFT": 2}, "in_ωB97X-D3(BJ)": {"parts": [{"part": "Ta", "count": 1, "Hirshfeld_charge_e": 0.96, "Hirshfeld_spin": 0.99}, {"part": "OMe", "count": 3, "distances_Å": {"Ta–O": 1.827}, "Hirshfeld_charge_e": 0.01, "Hirshfeld_spin": 0.01}], "angles_degrees": {"O–Ta–O": [120]}, "zero_point_energy_eV": 3.443, "atoms_Å": "Ta 0.000 0.000 0.000; C -1.176 0.537 -2.986; O -0.655 0.294 -1.679; H -1.612 -0.396 -3.370; H -0.353 0.863 -3.637; H -1.945 1.319 -2.926; C 2.129 -2.407 0.515; O 1.196 -1.349 0.293; H 1.936 -2.849 1.502; H 2.005 -3.163 -0.272; H 3.144 -1.989 0.481; C -0.959 1.881 2.476; O -0.540 1.057 1.388; H -0.337 2.787 2.487; H -0.832 1.325 3.415; H -2.014 2.150 2.332"}}, {"species": "Ta(OMe)3⁻", "spin": "doublet", "⟨S²⟩_in_ωB97M-V": 0.77, "spins_relaxed": ["doublet", "quartet"], "starts_relaxed": {"by the learned potential": 56, "by DFT": 5}, "in_ωB97X-D3(BJ)": {"parts": [{"part": "Ta", "count": 1, "Hirshfeld_charge_e": 0.05, "Hirshfeld_spin": 0.92}, {"part": "OMe", "count": 1, "distances_Å": {"Ta–O": 1.983}, "Hirshfeld_charge_e": -0.38, "Hirshfeld_spin": 0.07}, {"part": "OMe", "count": 2, "distances_Å": {"Ta–O": 1.917}, "Hirshfeld_charge_e": -0.33, "Hirshfeld_spin": 0.01}], "angles_degrees": {"O–Ta–O": [102, 103, 155]}, "zero_point_energy_eV": 3.338, "atoms_Å": "Ta 0.000 0.000 0.000; C -2.474 -1.513 0.894; O -1.921 -0.355 0.343; H -3.475 -1.708 0.454; H -2.608 -1.421 1.993; H -1.852 -2.414 0.718; C 0.906 -1.006 -2.941; O 0.238 -0.651 -1.787; H 0.242 -1.576 -3.623; H 1.787 -1.642 -2.721; H 1.265 -0.113 -3.491; C 1.447 1.297 2.584; O 0.561 0.786 1.657; H 1.845 2.281 2.263; H 2.310 0.619 2.738; H 0.952 1.441 3.566"}}], "notes_on_the_results": {"doubts": ["In the reference determinant of B2GP-PLYP-D3(BJ), Ta(OMe)3⁻ is a mixture of spins (⟨S²⟩ is 1.07, against 0.75 for a pure doublet), which makes B2GP-PLYP-D3(BJ) less sure.", "The methods disagree on the spin of Ta(OMe)2: the quartet is lower in PBE0-D3(BJ), by up to 0.07 eV. The relaxed Ta(OMe)2 is taken as the doublet in every method.", "The methods disagree on the spin of Ta(OMe)2⁺: the singlet is lower in ωB97M-V, by up to 0.07 eV. The relaxed Ta(OMe)2⁺ is taken as the triplet in every method.", "The methods disagree on the spin of Ta(OMe)2⁻: the singlet is lower in r²SCAN-D4, by up to 0.06 eV. The relaxed Ta(OMe)2⁻ is taken as the triplet in every method.", "In the reference determinant of B2GP-PLYP-D3(BJ), Ta(OMe)2⁻ is a mixture of spins (⟨S²⟩ is 2.19, against 2.00 for a pure triplet), which makes B2GP-PLYP-D3(BJ) less sure.", "In ωB97M-V, Ta(OMe)3 at the anion's structure is a mixture of spins (⟨S²⟩ is 0.39, against 0.00 for a pure singlet), and no energy is corrected for that."]}, "run_times": ["ωB97X-D3(BJ) relaxations of a neutral species, with its vibrations, and its single points in four functionals and with spin–orbit coupling, and its ions at that structure, its Hartree–Fock orbitals and its dipole in small fields, in PySCF, 2 runs (11 to 16 atoms): 1,123 to 1,211 s each on 8 vCPUs (AMD EPYC).", "CCSD(T) in a quadruple-zeta basis, in PySCF, 5 runs (16 atoms): 861 to 10,679 s each on 32 vCPUs (AMD EPYC, Intel Xeon).", "search over the ions' shapes, conformers and spins, with the learned potential OrbMol-v2, 3 runs (5 to 16 atoms): 34 to 92 s each on 4 vCPUs (AMD EPYC).", "ωB97X-D3(BJ) relaxations of a cation, with its vibrations, and its single points in four functionals and with spin–orbit coupling, in PySCF, 2 runs (11 to 16 atoms): 720 to 804 s each on 8 vCPUs (AMD EPYC).", "ωB97X-D3(BJ) relaxations of an anion, with its vibrations, and its single points in four functionals and with spin–orbit coupling, in PySCF, 2 runs (11 to 16 atoms): 775 to 3,232 s each on 8 vCPUs (AMD EPYC).", "search over shapes, conformers and spins, with the learned potential OrbMol-v2 (11 atoms): 51 s on 4 vCPUs (AMD EPYC).", "CCSD(T) in a quadruple-zeta basis, in PySCF, 6 runs (11 atoms): 938 to 2,115 s each on 16 vCPUs (AMD EPYC, Intel Xeon).", "ωB97X-D3(BJ) relaxations of a neutral species, with its vibrations, and its single points in four functionals and with spin–orbit coupling, and its ions at that structure, its Hartree–Fock orbitals and its dipole in small fields, in PySCF (5 atoms): 64 s on 4 vCPUs (AMD EPYC).", "CCSD(T) in a quadruple-zeta basis, in PySCF, 3 runs (5 atoms): 11 to 30 s each on 4 vCPUs (AMD EPYC).", "ωB97X-D3(BJ) relaxations of a cation, with its vibrations, and its single points in four functionals and with spin–orbit coupling, in PySCF (5 atoms): 71 s on 4 vCPUs (AMD EPYC).", "ωB97X-D3(BJ) relaxations of an anion, with its vibrations, and its single points in four functionals and with spin–orbit coupling, in PySCF (5 atoms): 70 s on 4 vCPUs (AMD EPYC).", "a repeat of two charges' ωB97M-V single points, for the orbital between them, in PySCF (16 atoms): 217 s on 8 vCPUs (AMD EPYC)."]}